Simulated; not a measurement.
{"formula": "BaNb(PO4)2", "space_group": "C2/m", "property": "a calculation that gave no result", "of": {"calculation": "magnetocrystalline anisotropy", "settings": {"functional": "r2SCAN", "self-consistent": false}}, "method": {"name": "magnetocrystalline anisotropy, for the crystal as relaxed in r²SCAN", "program": "dft"}, "notes": ["The remaining notes are on the crystal's structure and ground state.", "r²SCAN can choose the wrong magnetic order, or give one to a crystal that really has none."], "caution": "The crystal's structure or ground state is in some doubt; see the notes after the results.", "structure": {"cell": {"a": 8.402, "b": 5.304, "c": 7.913, "beta": 95.05}, "sites": [["Ba", "2a", 0, 0, 0], ["Nb", "2c", 0, 0, 0.5], ["P", "4i", 0.3668, 0, 0.7167], ["O", "4i", 0.2285, 0, 0.5732], ["O", "4i", 0.3106, 0, 0.8927], ["O", "8j", 0.0331, 0.2607, 0.3081]], "relaxed_in": "r²SCAN", "starting_structure": "a calculated one, made by putting other elements into a structure from the Materials Project or the Crystallography Open Database and relaxing it with the learned potential PET-OMat"}, "ground_state": {"method": "r²SCAN", "program": "dft", "energy_above_hull_meV_per_atom": 13, "magnetic_order": "antiferromagnetic"}, "notes_on_the_results": {"notes": ["The anisotropy is not settled, since second variation couldn't be solved, and self-consistent runs alone aren't made for an order of so low a symmetry. The finest k-mesh has 54 points, with a smearing of 0.05 eV.", "The remaining notes are on the crystal's structure and ground state.", "Without a U, the gap in r²SCAN of a compound with moments on an open d shell can be several times too narrow."]}, "run_times": {"this_calculation": ["r²SCAN single point with force-theorem magnetic anisotropy, stopped by an error (24 atoms, 54 k-points, spin-polarised): 65 s on 16 vCPUs (AMD EPYC).", "r²SCAN single point (24 atoms, 54 k-points, spin-polarised): 21 s on 16 vCPUs (AMD EPYC).", "pymatgen, Ewald sums of magnetic dipoles: 1 s on 4 vCPUs (Intel Xeon).", "Together these used 23 vCPU-minutes."]}}